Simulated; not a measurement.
{"formula": "In4AsP3", "space_group": "Amm2", "property": "point defect", "of": {"defect": "O on P's site", "site": ["P", "4d", 0, 0.2493, 0.6208]}, "method": {"name": "r²SCAN+rVV10 supercell at one k-point, searched from several starting structures in PBEsol, corrected for its size, and set against HSE06's band edges", "program": "VASP 6.6.1, with our DFT code for the band edges and the permittivity, and pydefect 0.10.1 for the correction", "known_error": "Twenty donors' levels were 0.15 eV from measured ones on average, but the seven deeper than 0.1 eV were 0.4 off and the worst 1.4; formation energies were 0.5 eV off for Schottky and Frenkel pairs, nearly all in halides, and a like calculation of neutral oxygen vacancies was 0.8 eV off."}, "notes": ["Charges from +3 to −1 were calculated, in a supercell of 48 atoms whose images lie 11.1 Å apart. There, at one mean-value k-point, away from Γ, VASP relaxed 16 defect structures with PBEsol, and then, with r²SCAN+rVV10, the best at each charge that the defect held. A relaxation stops, often at its first step in the second functional, once it is predicted to gain under 4 meV more in the first or 8 meV in the second, and that gain is counted. One that runs out of steps may have up to 50 meV left. The size correction (after Kumagai and Oba) uses a static permittivity of 13.1 to 13.2 by axis. Of two sites it is on the one that is lowest at a charge of +1, by 0.10 eV in PBEsol. Its other charges were started only there, and on another site its levels may differ.", "O₂ is taken as no richer than at 1000 K and 1 bar, and all else is at 0 K.", "Only the nearest neighbours are listed, so longer bonds may be left out."], "caution": "Some of these results are doubtful; see the notes after them.", "values": {"host_band_gap_eV": 1.1, "stable_charges": [1, 0], "transition_levels": [{"charges": "+1/0", "above_valence_band_eV": 0.89, "below_conduction_band_eV": 0.21}], "formation_energy_with_fermi_level_at_valence_band_top_eV": {"+1": 0.95, "0": 1.84, "-1": 3.0}, "formation_energy_with_fermi_level_in_mid_gap_eV": 1.5, "growth_for_these_energies": {"favours_the_defect": "most", "chemical_potentials_from_elements_at_0_K_eV": {"O": -3.3, "P": -0.7}, "in_equilibrium_with": ["elemental In", "solid InAs from the Materials Project", "solid In₂O(PO₄) from the Materials Project"]}, "unpaired_electrons": {"+1": 0, "0": 1}, "capture_of_a_carrier": {"charge_before": 0, "captures": "hole", "zero_phonon_line_eV": 0.89, "relaxation_energy_eV": 0.13, "mean_phonon_energy_meV": 24, "huang_rhys_factor": 5.4, "classical_barrier_to_nonradiative_capture_eV": 1.1, "emission_peak_if_radiative_eV": 0.76, "emission_width_at_300_K_eV": 0.2}}, "structure": {"cell": {"a": 4.195, "b": 8.392, "c": 11.87}, "sites": [["In", "2a", 0, 0, 0], ["In", "2a", 0, 0, 0.4955], ["In", "4e", 0.5, 0.2456, 0.2438], ["As", "2b", 0.5, 0, 0.8704], ["P", "2b", 0.5, 0, 0.371], ["P", "4d", 0, 0.2493, 0.6208]], "relaxed_in": "r²SCAN+rVV10", "starting_structure": "a calculated one from the Materials Project"}, "ground_state": {"method": "r²SCAN+rVV10", "program": "our DFT code", "energy_above_hull_meV_per_atom": 4, "magnetic_order": "none"}, "notes_on_the_results": {"notes": ["Aligned by the mean electrostatic potential, HSE06's valence-band top lies 0.20 eV below r²SCAN+rVV10's, and its conduction-band bottom 0.13 eV above r²SCAN+rVV10's, whose gap is 0.77 eV with the supercell's settings. Unless it is said below, a deep level stays put while those edges move, so its depth changes by that edge's shift.", "No negative state was found to be stable in the gap (though the crossing (0/−1) lies only 0.07 eV inside the conduction band).", "At a charge of +1, it has 4 In at 2.31 to 2.35 Å, where P had 4 In at 2.56 Å. At a charge of 0, with one unpaired electron and 38% of the atoms' spin on four In, it has 4 In at 2.27 to 2.31 Å, where P had 4 In at 2.56 Å.", "These energies put the crystal 4 meV per atom above its competing phases of other formulas, which is within the functional's error, so it is taken as level with them, which narrows the chemical potentials' range or fixes them.", "At a charge of 0 the defect can capture a hole from the valence-band top, which frees 0.89 eV. The atoms then move, by 1.4 amu^½ Å in mass-weighted distance, and give 0.13 eV to phonons, so the emission peaks at 0.76 eV. Of that relaxation, 0.04 eV is the correction for the cell's size, mostly for the ions' polarisation beyond it. The motion and its forces are only those within the cell. By the forces that set off that motion, the phonons' mean energy is 24 meV, and so the Huang–Rhys factor is 5.4. That makes the band 0.13 eV wide at half its height in the cold, and 0.20 eV at 300 K. The two states' parabolas cross 1.1 eV up, which is the classical barrier to capture without light. Any error in HSE06's gap passes into these energies. Stiff modes rule the phonons' mean energy, so the Huang–Rhys factor is a lower bound. In our tests in GaN, this method's emission peaks were 0.15 to 0.9 eV too low.", "With the Fermi level at the valence-band top, the formation energy is 3.05 eV at a charge of +3. By these runs that charge is never stable, and in a larger cell the defect may not keep it.", "The remaining notes are on the crystal's structure and ground state.", "At its size, the gap in r²SCAN+rVV10 is typically 20 to 40% too narrow, by our tests, and can be under half the real one."]}, "run_times": {"this_property": ["Our DFT code, r²SCAN single point, 2 runs (8 atoms): 9 s (54 k-points) and 14 s (225 k-points) on 4 vCPUs (AMD EPYC).", "Our DFT code, r²SCAN single point with band energies (8 atoms, 120 k-points, bands at 124 k-points): 11 s on 16 vCPUs (AMD EPYC).", "Our DFT code, r²SCAN single point with band energies, 2 runs (8 atoms, bands at 4 k-points): 7 s (96 k-points) and 10 s (120 k-points) on 4 vCPUs (AMD EPYC).", "Our DFT code, HSE06 single point with band energies (8 atoms, 105 k-points, bands at 1 k-point): 61 s on 16 vCPUs (AMD EPYC).", "Our DFT code, r²SCAN DFPT Γ-point phonons, permittivity and Born charges with their ground state (8 atoms, 225 k-points, further k-points of its own for the field's response): 78 s on 16 vCPUs (AMD EPYC).", "pydefect, finite-size charge corrections, 19 runs: 2 to 3 s each on 4 vCPUs (AMD EPYC), summing to 47 s.", "Its runs, timed or not, include those on the perfect crystal, and any on an element, but not those behind its hull of competing phases."]}}